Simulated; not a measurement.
{"series": "Core levels after adsorption of the methylaluminium chlorides on amorphous SiO₂ with 4.1 Si–CH₃ per nm²", "what_changes": "the number of Cl", "about": "These values are gathered from the members' own records, and the series may have further members that aren't given here. A pair of members is compared in the methods that have both. The methods disagree on it if two put it in opposite orders, each by more than any stated margin, and it's otherwise too close to tell if one is within that margin. Signs are counted likewise. A percentage is null where the mean size is within the margin. Agreement between methods doesn't show that they're right.", "quantities": [{"quantity": "Al 2p3/2 binding energy from the clean face's vacuum level, in eV", "methods_and_checks": ["Plane-wave PAW DFT in VASP 6.6.1, as the difference of total energies with and without a core hole, corrected on a surface for the hole's periodic images. Each functional takes the same structure, which r²SCAN+rVV10 in our DFT code relaxed, mostly from a learned potential's proposal. Each element's binding energies are tied to one measured line, so the functionals' agreement on their size shows little, and it's their changes between members that test them. The runs have a frozen core, and on our test molecules r²SCAN's 2p shifts of Al, Si, P and S were on average 6 to 7% larger than all-electron PySCF's, by up to 0.6 eV, and some metals' were off by as large a share or more. A small shift whose initial- and final-state parts nearly cancel can be off by a larger one. A member with unlike atoms of an element gives the sort that its note names. Unless the quantity names an element, that atom can be of another element from one member to the next, as the one that binds comes first. Outside metals each face has its own zero, its vacuum level, so a change of binding energy between faces includes that of their potentials, and spectra wouldn't show it as it stands. Members can differ in their site and coverage, and their own records have the known errors."], "members": [{"member": "AlMe3", "note": "2p3/2 of Al in AlMe3, bonded to 3 C, and to O of the surface; its sort is unchecked against measurements", "r²SCAN": 77.3, "HSE06": 77.23, "PBEsol": 77.21}, {"member": "AlMe2Cl", "note": "2p3/2 of Al in AlMe2Cl, bonded to 2 C and Cl, and to O of the surface; its sort is unchecked against measurements", "r²SCAN": 78.24, "HSE06": 78.19, "PBEsol": 78.1}, {"member": "AlCl3", "note": "2p3/2 of Al in AlCl3, bonded to 3 Cl, and to O of the surface; its sort is unchecked against measurements", "r²SCAN": 80.12, "HSE06": 80.08, "PBEsol": 79.84}], "agreement": {"margin": 0.1, "all methods": {"on_each_member's_sign": {"agree": 3, "disagree": 0}, "on_each_pair's_order": {"agree": 3, "disagree": 0}}, "HSE06 against r²SCAN": {"on_each_member's_sign": {"agree": 3, "disagree": 0}, "on_each_pair's_order": {"agree": 3, "disagree": 0}, "mean_difference": -0.0533, "mean_absolute_difference_as_percent_of_the_mean_size": 0.1, "mean_absolute_difference_in_changes_between_members_as_percent_of_their_mean_size": 1.1}, "PBEsol against r²SCAN": {"on_each_member's_sign": {"agree": 3, "disagree": 0}, "on_each_pair's_order": {"agree": 3, "disagree": 0}, "mean_difference": -0.17, "mean_absolute_difference_as_percent_of_the_mean_size": 0.2, "mean_absolute_difference_in_changes_between_members_as_percent_of_their_mean_size": 6.7}}}, {"quantity": "shift of the named atom's line from the free molecule's, in eV", "methods_and_checks": ["Plane-wave PAW DFT in VASP 6.6.1, as the difference of total energies with and without a core hole, corrected on a surface for the hole's periodic images. Each functional takes the same structure, which r²SCAN+rVV10 in our DFT code relaxed, mostly from a learned potential's proposal. Each element's binding energies are tied to one measured line, so the functionals' agreement on their size shows little, and it's their changes between members that test them. The runs have a frozen core, and on our test molecules r²SCAN's 2p shifts of Al, Si, P and S were on average 6 to 7% larger than all-electron PySCF's, by up to 0.6 eV, and some metals' were off by as large a share or more. A small shift whose initial- and final-state parts nearly cancel can be off by a larger one. A member with unlike atoms of an element gives the sort that its note names. Unless the quantity names an element, that atom can be of another element from one member to the next, as the one that binds comes first. Outside metals each face has its own zero, its vacuum level, so a change of binding energy between faces includes that of their potentials, and spectra wouldn't show it as it stands. Members can differ in their site and coverage, and their own records have the known errors."], "members": [{"member": "AlMe3", "note": "2p3/2 of Al in AlMe3, bonded to 3 C, and to O of the surface; counted from free AlMe3's Al bonded to 3 C; its sort is unchecked against measurements", "r²SCAN": -2.04, "HSE06": -2.07, "PBEsol": -2.11}, {"member": "AlMe2Cl", "note": "2p3/2 of Al in AlMe2Cl, bonded to 2 C and Cl, and to O of the surface; counted from free AlMe2Cl's Al bonded to 2 C and Cl; its sort is unchecked against measurements", "r²SCAN": -2.21, "HSE06": -2.24, "PBEsol": -2.27}, {"member": "AlCl3", "note": "2p3/2 of Al in AlCl3, bonded to 3 Cl, and to O of the surface; counted from free AlCl3's Al bonded to 3 Cl; its sort is unchecked against measurements", "r²SCAN": -2.52, "HSE06": -2.56, "PBEsol": -2.57}], "agreement": {"margin": 0.1, "all methods": {"on_each_member's_sign": {"agree": 3, "disagree": 0}, "on_each_pair's_order": {"agree": 3, "disagree": 0}}, "HSE06 against r²SCAN": {"on_each_member's_sign": {"agree": 3, "disagree": 0}, "on_each_pair's_order": {"agree": 3, "disagree": 0}, "mean_difference": -0.0333, "mean_absolute_difference_as_percent_of_the_mean_size": 1.5, "mean_absolute_difference_in_changes_between_members_as_percent_of_their_mean_size": 2.1}, "PBEsol against r²SCAN": {"on_each_member's_sign": {"agree": 3, "disagree": 0}, "on_each_pair's_order": {"agree": 3, "disagree": 0}, "mean_difference": -0.06, "mean_absolute_difference_as_percent_of_the_mean_size": 2.7, "mean_absolute_difference_in_changes_between_members_as_percent_of_their_mean_size": 4.2}}}, {"quantity": "C 1s binding energy from the clean face's vacuum level, in eV", "methods_and_checks": ["Plane-wave PAW DFT in VASP 6.6.1, as the difference of total energies with and without a core hole, corrected on a surface for the hole's periodic images. Each functional takes the same structure, which r²SCAN+rVV10 in our DFT code relaxed, mostly from a learned potential's proposal. Each element's binding energies are tied to one measured line, so the functionals' agreement on their size shows little, and it's their changes between members that test them. The runs have a frozen core, and on our test molecules r²SCAN's 2p shifts of Al, Si, P and S were on average 6 to 7% larger than all-electron PySCF's, by up to 0.6 eV, and some metals' were off by as large a share or more. A small shift whose initial- and final-state parts nearly cancel can be off by a larger one. A member with unlike atoms of an element gives the sort that its note names. Unless the quantity names an element, that atom can be of another element from one member to the next, as the one that binds comes first. Outside metals each face has its own zero, its vacuum level, so a change of binding energy between faces includes that of their potentials, and spectra wouldn't show it as it stands. Members can differ in their site and coverage, and their own records have the known errors."], "members": [{"member": "AlMe3", "note": "1s of C in AlMe3, bonded to 3 H and Al; its sort is unchecked against measurements", "r²SCAN": 287.61, "HSE06": 287.63, "PBEsol": 287.68}, {"member": "AlMe2Cl", "note": "1s of C in AlMe2Cl, bonded to 3 H and Al; its sort is unchecked against measurements", "r²SCAN": 287.83, "HSE06": 287.86, "PBEsol": 287.91}], "agreement": {"margin": 0.1, "all methods": {"on_each_member's_sign": {"agree": 2, "disagree": 0}, "on_each_pair's_order": {"agree": 1, "disagree": 0}}, "HSE06 against r²SCAN": {"on_each_member's_sign": {"agree": 2, "disagree": 0}, "on_each_pair's_order": {"agree": 1, "disagree": 0}, "mean_difference": 0.025, "mean_absolute_difference_as_percent_of_the_mean_size": 0.0, "mean_absolute_difference_in_changes_between_members_as_percent_of_their_mean_size": 4.5}, "PBEsol against r²SCAN": {"on_each_member's_sign": {"agree": 2, "disagree": 0}, "on_each_pair's_order": {"agree": 1, "disagree": 0}, "mean_difference": 0.075, "mean_absolute_difference_as_percent_of_the_mean_size": 0.0, "mean_absolute_difference_in_changes_between_members_as_percent_of_their_mean_size": 4.5}}}, {"quantity": "shift from the substrate's own line, of a surface atom that the species has changed, in eV", "methods_and_checks": ["Plane-wave PAW DFT in VASP 6.6.1, as the difference of total energies with and without a core hole, corrected on a surface for the hole's periodic images. Each functional takes the same structure, which r²SCAN+rVV10 in our DFT code relaxed, mostly from a learned potential's proposal. Each element's binding energies are tied to one measured line, so the functionals' agreement on their size shows little, and it's their changes between members that test them. The runs have a frozen core, and on our test molecules r²SCAN's 2p shifts of Al, Si, P and S were on average 6 to 7% larger than all-electron PySCF's, by up to 0.6 eV, and some metals' were off by as large a share or more. A small shift whose initial- and final-state parts nearly cancel can be off by a larger one. A member with unlike atoms of an element gives the sort that its note names. Unless the quantity names an element, that atom can be of another element from one member to the next, as the one that binds comes first. Outside metals each face has its own zero, its vacuum level, so a change of binding energy between faces includes that of their potentials, and spectra wouldn't show it as it stands. Members can differ in their site and coverage, and their own records have the known errors."], "members": [{"member": "AlMe3", "note": "1s of surface O bonded to 2 Si, and to Al of the species; its sort is unchecked against measurements", "r²SCAN": 0.51, "HSE06": 0.52, "PBEsol": 0.49}, {"member": "AlMe2Cl", "note": "1s of surface O bonded to 2 Si, and to Al of the species; its sort is unchecked against measurements", "r²SCAN": 0.69, "HSE06": 0.71, "PBEsol": 0.67}, {"member": "AlCl3", "note": "1s of surface O bonded to 2 Si, and to Al of the species; its sort is unchecked against measurements", "r²SCAN": 1.13, "HSE06": 1.16, "PBEsol": 1.09}], "agreement": {"margin": 0.1, "all methods": {"on_each_member's_sign": {"agree": 3, "disagree": 0}, "on_each_pair's_order": {"agree": 3, "disagree": 0}}, "HSE06 against r²SCAN": {"on_each_member's_sign": {"agree": 3, "disagree": 0}, "on_each_pair's_order": {"agree": 3, "disagree": 0}, "mean_difference": 0.02, "mean_absolute_difference_as_percent_of_the_mean_size": 2.6, "mean_absolute_difference_in_changes_between_members_as_percent_of_their_mean_size": 3.2}, "PBEsol against r²SCAN": {"on_each_member's_sign": {"agree": 3, "disagree": 0}, "on_each_pair's_order": {"agree": 3, "disagree": 0}, "mean_difference": -0.0267, "mean_absolute_difference_as_percent_of_the_mean_size": 3.4, "mean_absolute_difference_in_changes_between_members_as_percent_of_their_mean_size": 3.2}}}, {"quantity": "Cl 2p3/2 binding energy from the clean face's vacuum level, in eV", "methods_and_checks": ["Plane-wave PAW DFT in VASP 6.6.1, as the difference of total energies with and without a core hole, corrected on a surface for the hole's periodic images. Each functional takes the same structure, which r²SCAN+rVV10 in our DFT code relaxed, mostly from a learned potential's proposal. Each element's binding energies are tied to one measured line, so the functionals' agreement on their size shows little, and it's their changes between members that test them. The runs have a frozen core, and on our test molecules r²SCAN's 2p shifts of Al, Si, P and S were on average 6 to 7% larger than all-electron PySCF's, by up to 0.6 eV, and some metals' were off by as large a share or more. A small shift whose initial- and final-state parts nearly cancel can be off by a larger one. A member with unlike atoms of an element gives the sort that its note names. Unless the quantity names an element, that atom can be of another element from one member to the next, as the one that binds comes first. Outside metals each face has its own zero, its vacuum level, so a change of binding energy between faces includes that of their potentials, and spectra wouldn't show it as it stands. Members can differ in their site and coverage, and their own records have the known errors."], "members": [{"member": "AlMe2Cl", "note": "2p3/2 of Cl in AlMe2Cl, bonded to Al; its sort is unchecked against measurements", "r²SCAN": 203.27, "HSE06": 203.23, "PBEsol": 203.27}, {"member": "AlCl3", "note": "2p3/2 of Cl in AlCl3, bonded to Al; its sort is unchecked against measurements", "r²SCAN": 203.83, "HSE06": 203.81, "PBEsol": 203.83}], "agreement": {"margin": 0.1, "all methods": {"on_each_member's_sign": {"agree": 2, "disagree": 0}, "on_each_pair's_order": {"agree": 1, "disagree": 0}}, "HSE06 against r²SCAN": {"on_each_member's_sign": {"agree": 2, "disagree": 0}, "on_each_pair's_order": {"agree": 1, "disagree": 0}, "mean_difference": -0.03, "mean_absolute_difference_as_percent_of_the_mean_size": 0.0, "mean_absolute_difference_in_changes_between_members_as_percent_of_their_mean_size": 3.6}, "PBEsol against r²SCAN": {"on_each_member's_sign": {"agree": 2, "disagree": 0}, "on_each_pair's_order": {"agree": 1, "disagree": 0}, "mean_difference": 0.0, "mean_absolute_difference_as_percent_of_the_mean_size": 0.0, "mean_absolute_difference_in_changes_between_members_as_percent_of_their_mean_size": 0.0}}}]}